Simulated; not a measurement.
{"formula": "Ta2C", "space_group": "P-3m1", "property": "dilute substitutional solute", "of": {"solute": "Si"}, "method": {"name": "r²SCAN supercell, relaxed in a fixed cell and corrected for its strain", "program": "dft", "known_error": "In pure non-magnetic metals, plain r²SCAN missed 22 measured heats of solution by 0.13 eV on average and up to 0.5, 32 changes of volume by 0.6 Å³ and up to 3.8, with transition metals' the worst, and 18 bindings with a vacancy by 0.07 eV and up to 0.2, and all three heats at saturation were 0.3 to 0.7 eV too high; no compound was checked."}, "notes": ["One atom of Si took the place of one of C or Ta in a supercell of 54 atoms that repeats every 9.3 Å, and the atoms were relaxed in the fixed cell. Each of two unlike sites was calculated.", "No site between the atoms was calculated. Each relaxation kept its starting symmetry, so a lower form with less would have been missed. Zero-point motion and the entropy of vibrations are left out.", "The values leave out spin–orbit coupling."], "caution": "Some of these results are doubtful; see the notes after them.", "values": {"replaces": "C", "heat_of_solution_from_its_element_eV": 2.05, "chemical_potential_of_the_replaced_atom_for_that_heat_from_its_element_eV": -2.09, "replaces_at_saturation": "Ta", "heat_of_solution_at_saturation_eV": 3.3, "change_of_volume_Å3_per_solute_atom": 10.5, "strongest_binding_with_a_neighbouring_vacancy_eV": 0.18, "that_vacancy_is_of": "C"}, "structure": {"cell": {"a": 3.11, "c": 4.943}, "sites": [["Ta", "2d", "1/3", "2/3", 0.2534], ["C", "1a", 0, 0, 0]], "relaxed_in": "r²SCAN", "starting_structure": "a measured one from the Crystallography Open Database"}, "ground_state": {"method": "r²SCAN", "program": "dft", "energy_above_hull_meV_per_atom": 0, "magnetic_order": "none"}, "notes_on_the_results": {"notes": ["Its heat of solution on C is 2.05 eV, counted from Si (space group Fd-3m). That is for the growth of the host that favours the solute most, with a chemical potential, counted from the element at 0 K, of −2.09 eV for C, in equilibrium with elemental Ta. It would be 2.58 eV on Ta, in the growth that favours each. So those differences aren't site preferences. In a growth in which the host is poorest in C, the Si prefers the site of C to that of Ta by 1.17 eV. In a growth in which the host is poorest in Ta, the Si prefers the site of Ta to that of C by 0.74 eV. At saturation the heat on Ta is 3.30 eV, with chemical potentials, counted from the elements at 0 K, of −0.72 eV for Si and −0.64 eV for Ta, in equilibrium with solid Ta₄C₃ from our own calculations and solid Ta₅Si₃ from the Materials Project. That heat depends on how stable solid Ta₄C₃ really is, for which only a predicted structure was used. The higher that is, the less dissolves.", "Relaxing moves the nearest atoms: 6 Ta by 0.15 Å outwards on average. By the cell's stress and the host's bulk modulus, each atom of Si would swell the crystal by 10.5 Å³, or 76% of a mean atom's volume. For the fixed cell's strain, 0.09 eV has been taken off its energy there. For so large a misfit, larger cells changed the heats by up to 0.2 eV in our tests. No moment was put on the solute.", "Its binding energy with a vacancy of C at 3.11 Å is 0.18 eV, so they attract. There the Si, which is on C, moves 0.11 Å towards the empty site. That is counted from the solute and the vacancy in cells of their own, with every cell corrected for its strain. A lone vacancy takes 1.42 eV on C and 5.45 eV on Ta, in the growth for which the heat of solution is given.", "With a vacancy of Ta at 2.19 Å, the Si moves over half way into the empty site, and the cell lies 4.22 eV under the two apart. That can part into other defects than those two, so it isn't counted as a binding, though it may be bound.", "The remaining notes are on the crystal's structure and ground state.", "Learned potentials relaxed some other structures of this formula and put them higher, and DFT didn't calculate them, so one may still be lower."]}, "run_times": {"this_property": ["Choice of a supercell: 4 s on 16 vCPUs (Intel Xeon).", "r²SCAN single point, 3 runs (3 atoms, 4,374 k-points): 35 to 93 s each on 4 vCPUs, summing to 2.8 min.", "r²SCAN single point, 12 runs: from 26 s (53 atoms, 3×3×3 k-mesh, spin-polarised) to 3.5 min (53 atoms, 243 k-points) on 16 vCPUs (AMD EPYC), summing to 17 min.", "r²SCAN relaxation in a fixed cell, 12 runs (3×3×3 k-mesh): from 18 s (54 atoms, 4 steps) to 2.3 min (53 atoms, 17 steps) on 16 vCPUs (AMD EPYC), summing to 9.6 min.", "Together these used 7.3 vCPU-hours.", "Its runs, timed or not, include those on the perfect crystal, but not any shared ones behind its elements' energies and its competing phases."]}}